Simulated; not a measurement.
{"subject": "Diffusion of one Au adatom on graphene under 1.5% of biaxial tension", "series": ["Adatoms on graphene under 1.5% of biaxial tension, in which the adatom changes", "Au adatoms on graphene, under strain, in which the biaxial strain changes"], "substrate": "The cell has C₅₀ and one adatom, in 12.46 × 12.46 Å at 60°, and is 15.5 Å high. The sheet is free-standing, with no atom held, and its unstrained r²SCAN+rVV10 lattice constant is 2.455 Å. The clean slab was relaxed in each semilocal method, also from one random shake, which found nothing lower by over 0.02 eV.", "method": {"r²SCAN+rVV10": "Plane-wave PAW in the DFT code, with a cutoff of 450 eV (the middle of a smooth one), 4 × 4 k-points centred on Γ, Gaussian smearing of 0.05 eV extrapolated to zero, and a dipole correction. Spin is collinear, with a free moment. Each site and saddle is converged to 0.03 eV/Å on DFT's own forces, and each saddle's DFT curvature along its path is negative or nearly zero, unless a doubt says otherwise. Forces had an SCF tolerance of 1e-6 eV an atom, which is looser than the default. Each energy had the default, and the program's search for lower electronic states.", "rev-vdW-DF2": "Converged in the same way at its own lattice constant (+0.4%), with a cutoff of 420 eV. Its points began at r²SCAN+rVV10's, and it had no search of its own for other sites or paths.", "PBEsol": "Converged in the same way at its own lattice constant (+0.2%), with a cutoff of 420 eV. Its points began at r²SCAN+rVV10's, and it had no search of its own for other sites or paths.", "search": "The learned potential PET-MAD-S v1.6.0, corrected to this case's 11 r²SCAN+rVV10 points, proposed the structures. From 4 unlike places it found 1 site and traced 1 path between sites. Exchange with the surface's atoms isn't covered. Every energy here is DFT's, but which sites a saddle joins, and the stability of each point in other directions, rest on that corrected potential.", "left_out": "The energies have no zero-point or thermal part, and no spin–orbit coupling. The cell is neutral, and the surface has no defects but those named."}, "known_errors": ["Against 87 measured barriers on flat faces, mostly of metals, r²SCAN+rVV10's median error is 26% (0.08 eV), more often too high than too low, which misses our mark of 20%. Between cases that share an adatom or a substrate and differ by over 0.1 eV, it has the right order in 169 of 186 pairs, with a mean error of 47% of the mean difference. The measurements have errors too, and those of different laboratories sometimes differ severalfold. Only 9 of them aren't on metals (Ge(001), Si(001), TiO2(110), graphene), and there the median error is 31% (0.09 eV), or 26% in PBEsol.", "Against 26 measured adsorption energies of metal atoms, nearly all on metals, r²SCAN+rVV10's median error is 26% (0.53 eV; always guessing the measured median gives 15%), and it binds too strongly in 21. That misses our mark of 10%.", "A harder search from other starts, begun on another potential, was made for 10 random cases of this sort. It changed 1 of 8 barriers by over 0.03 eV (+0.03 eV), and 1 more had a value in only one of the searches. Rearranged structures are only met by chance, and it met one over 0.1 eV below the usual search's lowest in none of those cases. In one its lowest site was 0.4 eV (15%) higher.", "In 5 random cases on sheets, a wider cell changed barriers by a mean of 0.01 eV (2% of their mean size) and at most 0.02 eV, and adsorption energies by a mean of 0.03 eV (1% of their mean size) and at most 0.08 eV. In 1 case the larger cell gave no barrier."], "meanings": "An adsorption energy is from the clean slab and the free atom, and is negative where the atom binds. A barrier for hopping is the highest saddle on the lowest route that was found from the adatom's lowest site to a copy of it, less that site's energy. A structure counts as rearranged, and not as a site, if an atom of the slab has left its place, or if the adatom lies over 2 Å below where it would touch the slab from above (by covalent radii).", "energies_eV": {"barrier for hopping, in the easiest direction": {"r²SCAN+rVV10": 0.03, "rev-vdW-DF2": 0.035, "PBEsol": 0.036}, "adsorption energy": {"r²SCAN+rVV10": -0.528, "rev-vdW-DF2": -0.405, "PBEsol": -0.444}}, "agreement_between_methods": ["The barrier for hopping spans 0.006 eV among these 3 methods, or 18% of their mean size.", "The adsorption energy spans 0.123 eV among these 3 methods, or 27% of their mean size.", "They agree on the sign of each energy that more than one of them gives."], "rates_per_second": {"about": "At 25, 100, 250 and 400 °C, for crossing one copy of that saddle from the site that its barrier counts from, by transition-state theory with no tunnelling or recrossing. Every method takes r²SCAN+rVV10's prefactors, which treat the adatom alone, on a held slab, as a quantum harmonic oscillator. The prefactors haven't been checked against measurements, and an error of 0.1 eV in a barrier changes a rate 49-fold at 25 °C and 5.6-fold at 400 °C.", "hopping, in the easiest direction": {"prefactor": "6.0e11, 6.0e11, 6.0e11, 6.0e11 (from vibrations of 0.7, 0.7 and 2.1 THz at the site, and 0.9 and 1.8 THz across the saddle)", "note": "The barrier is under 3 kT from 25 °C in r²SCAN+rVV10, rev-vdW-DF2 and PBEsol. The motion is then no longer by separate hops, and the rate is only a scale.", "r²SCAN+rVV10": "1.9e11, 2.4e11, 3.1e11, 3.6e11", "rev-vdW-DF2": "1.5e11, 2.0e11, 2.8e11, 3.3e11", "PBEsol": "1.5e11, 2.0e11, 2.7e11, 3.2e11", "fastest_over_slowest": "1.3, 1.2, 1.1, 1.1"}}, "routes_in_r²SCAN+rVV10": {"barrier for hopping, in the easiest direction": "Routes of this height span the whole plane. On the corrected potential one of them has 2 moves, of 1.4 and 1.5 Å, and advances by (1.2, -2.2) Å."}, "sites_and_saddles_in_r²SCAN+rVV10": {"lowest site": {"place": "the site above C", "nearest_neighbours_A": "1 C at 2.33", "height_over_the_clean_slab's_outermost_atom_A": 2.44, "most_displaced_atom_of_the_slab": "C, by 0.12 Å", "adatom's_Bader_charge_e": -0.07, "adatom's_Hirshfeld_moment_muB": 0.77, "cell's_moment_muB": 1.0, "change_in_the_work_function_eV": 0.41, "atoms_around_the_adatom_A": "Au 0.00 0.00 0.00; C 0.00 -0.01 -2.33; C 1.26 0.72 -2.41; C -1.26 0.72 -2.41; C 0.00 -1.46 -2.41; C 1.25 2.16 -2.43; C -1.25 2.16 -2.43; C 2.50 -0.01 -2.44; C -2.50 -0.01 -2.43; C 1.25 -2.17 -2.44; C -1.25 -2.17 -2.44; C 0.00 2.87 -2.44; C 2.49 -1.45 -2.44; C -2.49 -1.45 -2.44"}, "saddle of the hop": {"energy_over_the_lowest_site_eV": 0.03, "place": "a bond's middle", "nearest_neighbours_A": "1 C at 2.47, 1 C at 2.48", "height_over_the_clean_slab's_outermost_atom_A": 2.44, "most_displaced_atom_of_the_slab": "C, by 0.07 Å", "adatom's_Bader_charge_e": -0.06, "adatom's_Hirshfeld_moment_muB": 0.8, "cell's_moment_muB": 1.0, "change_in_the_work_function_eV": 0.45, "adatom's_rough_share_of_the_motion_along_the_path": 0.95, "atoms_around_the_adatom_A": "Au 0.00 0.00 0.00; C 0.62 -0.36 -2.37; C -0.64 0.37 -2.37; C 0.62 -1.80 -2.42; C 1.87 0.37 -2.42; C -1.89 -0.36 -2.42; C -0.63 1.82 -2.42; C -0.63 -2.51 -2.44; C 1.86 1.81 -2.44; C -1.88 -1.79 -2.44; C 0.61 2.53 -2.44; C 1.86 -2.51 -2.44; C 3.11 -0.35 -2.44; C -3.13 0.37 -2.44; C -1.88 2.53 -2.44"}}, "clean_surface": {"work_function_eV": {"r²SCAN+rVV10": 4.4, "rev-vdW-DF2": 4.52, "PBEsol": 4.44}}, "free_atom": {"moment_muB": {"r²SCAN+rVV10": 1.0, "rev-vdW-DF2": 1.0, "PBEsol": 1.0}}, "run_times": ["r²SCAN+rVV10 scan of a sheet's lattice constant in the DFT code (2 atoms): 6 s on 8 vCPUs (AMD EPYC).", "r²SCAN+rVV10 relaxation of a clean slab (50 atoms): 68 s on 16 vCPUs (AMD EPYC).", "search for sites and paths on the learned potential PET-MAD-S v1.6.0 (51 atoms): 76 s on 8 vCPUs (Intel Xeon).", "r²SCAN+rVV10 single points that steer the search in the DFT code, 3 runs (51 atoms): 11 to 15 s each on one H100.", "search for sites and paths on the learned potential PET-MAD-S v1.6.0, corrected to the DFT points so far, 3 runs (51 atoms): 62 to 118 s each on 8 vCPUs (AMD EPYC, Intel Xeon).", "r²SCAN+rVV10 points that settle a minimum, and its search for lower states, in the DFT code (51 atoms): 28 s on one H100.", "r²SCAN+rVV10 points that settle a saddle, and its search for lower states, in the DFT code (51 atoms): 30 s on one H100.", "r²SCAN+rVV10 single point of a clean slab, with the search for lower states, in the DFT code (50 atoms): 101 s on 16 vCPUs (AMD EPYC 9755).", "r²SCAN+rVV10 states of a free atom in the DFT code (1 atoms): 21 s on 8 vCPUs (AMD EPYC).", "r²SCAN+rVV10 single points for the adatom's vibrations in the DFT code, 2 runs (51 atoms): 21 to 38 s each on one H100.", "rev-vdW-DF2 scan of a sheet's lattice constant in the DFT code (2 atoms): 8 s on 8 vCPUs (AMD EPYC).", "rev-vdW-DF2 relaxation of a clean slab, 2 runs (50 atoms): 16 to 92 s each on 16 vCPUs (AMD EPYC, AMD EPYC 9755).", "rev-vdW-DF2 single point of a clean slab, with the search for lower states, in the DFT code (50 atoms): 80 s on 16 vCPUs (AMD EPYC 9755).", "rev-vdW-DF2 states of a free atom in the DFT code (1 atoms): 17 s on 8 vCPUs (AMD EPYC).", "rev-vdW-DF2 points that settle a minimum, and its search for lower states, in the DFT code (51 atoms): 27 s on one H100.", "rev-vdW-DF2 points that settle a saddle, and its search for lower states, in the DFT code (51 atoms): 53 s on one H100.", "PBEsol scan of a sheet's lattice constant in the DFT code (2 atoms): 5 s on 8 vCPUs (AMD EPYC).", "PBEsol relaxation of a clean slab, 2 runs (50 atoms): 7 to 94 s each on 16 vCPUs (AMD EPYC, AMD EPYC 9755).", "PBEsol single point of a clean slab, with the search for lower states, in the DFT code (50 atoms): 57 s on 16 vCPUs (AMD EPYC 9755).", "PBEsol states of a free atom in the DFT code (1 atoms): 10 s on 8 vCPUs (AMD EPYC).", "PBEsol points that settle a minimum, and its search for lower states, in the DFT code (51 atoms): 31 s on one H100.", "PBEsol points that settle a saddle, and its search for lower states, in the DFT code (51 atoms): 25 s on one H100."]}